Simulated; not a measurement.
{"formula": "MgMnPd2", "space_group": "I4/mmm", "property": "Bader charges", "method": {"name": "r²SCAN, with Bader's analysis of the density", "program": "our DFT code", "known_error": "In our tests on over 100 crystals, our DFT code's and VASP's mean charges of an element differed by 0.01 e in the median, and by about 0.3 e at most, in perchlorates, where our DFT code's match a calculation with all the electrons."}, "notes": ["A Bader charge is not an oxidation state: in a salt it's usually smaller, and in an alloy it also counts how the atoms share the space.", "Our own script averages the atoms' charges, and gives any maximum of the density on a bond between two like atoms of a non-metal or metalloid to those atoms.", "Electrons between the atoms, as in an electride, count as an atom's unless the density has a maximum there.", "The remaining notes are on the crystal's structure and ground state.", "r²SCAN can give a metal moments that are too large, or that the real one lacks, and can choose the wrong order."], "caution": "The crystal's structure or ground state is in some doubt; see the notes after the results.", "values": {"mean_charges_e": {"Mg": 1.59, "Mn": 0.72, "Pd": -1.15}, "mean_basin_volumes_Å3": {"Mg": 5.3, "Mn": 12.4, "Pd": 21.6}}, "structure": {"cell": {"a": 4.223, "c": 6.845}, "sites": [["Mg", "2a", 0, 0, 0], ["Mn", "2b", 0, 0, 0.5], ["Pd", "4d", 0, 0.5, 0.25]], "relaxed_in": "r²SCAN", "starting_structure": "a calculated one from the Alexandria database"}, "ground_state": {"method": "r²SCAN", "program": "our DFT code", "energy_above_hull_meV_per_atom": 30, "magnetic_order": "antiferromagnetic"}, "notes_on_the_results": {"notes": ["The remaining notes are on the crystal's structure and ground state.", "The crystal's relaxation began in space group Fm-3m with 4 atoms in the primitive cell, and didn't keep that symmetry.", "Against the structure on which the magnetic orders were first compared, the lowest one's relaxation strains the crystal by up to 9.0%."]}, "run_times": {"this_property": ["Our DFT code, r²SCAN single point with Bader charges (8 atoms, 1,728 k-points, spin-polarised): 30 s on 16 vCPUs (Intel Xeon)."]}}